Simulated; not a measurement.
{"formula": "Tm6UO12", "space_group": "R-3", "property": "orbital make-up of the electronic states", "method": {"name": "r²SCAN, with Löwdin's projections of the states", "program": "our DFT code", "known_error": "In our tests on 61 crystals, our DFT code and VASP agreed within 0.05 eV on a centre and 1 point on a share nine times in ten, but another choice of orbitals often changes a share by 10 to 60% of itself, and typically moves a centre by 0.1 eV, or by 0.3 for an early metal's d and 0.7 for a metal's p."}, "notes": ["Our DFT code projects the states on free atoms' orbitals, made orthogonal by Löwdin's method, and our own script averages over energy, so counts and shares are approximate.", "A shell's centre is the mean energy of the middle 80% of its filled states, over all its element's atoms, and its marks are the means around their 10% and 90% points. Its count includes its share of the bonds, so a formally empty shell has one too.", "What a shell has below the lowest energy that is counted, as in the 2s bands of N, O and F, is left out, so its count can be short.", "Energies are from the valence-band top, and states are counted down to −12 eV. A shell may have gaps between its marks, so its centre is a mean and needn't be a level. Weight in a distant band can pull a mark far out, and the centre too.", "In reality the 5f states of U are much changed by spin–orbit coupling and by correlation, which are left out, so their figures are only a rough guide.", "The shares of the highest filled and the lowest empty state are means over any states that are degenerate with them. Those within 0.3 eV can differ, since a flatter band nearby can outweigh that state.", "The rest of the states lies in shells that aren't named, such as most elements' outer s, or in no orbital, as between the atoms. Most metals' empty p shells aren't projected on, so their neighbours' counts and shares take in part of that weight.", "The d shells of Tm and U are wide enough to take in part of the neighbours' states, so their weight in the filled states can be too high.", "The remaining notes are on the crystal's structure and ground state.", "Tm is calculated as trivalent, with its 4f electrons held in the core, so their moment and levels are left out. Its PAW file is pslibrary's, regenerated with an added f projector that was set by agreement with VASP.", "Tm's empty 4f level may really lie below the conduction band, and narrow the gap.", "Where empty 5f levels set the gap, that in r²SCAN can be far narrower than a hybrid functional's, and we haven't tested it against measurement.", "With spin–orbit coupling a gap in r²SCAN is usually too narrow, so it needn't be nearer the real one than the gap without.", "The ground state's values with spin–orbit coupling are our DFT code's without it, plus the changes that VASP finds in r²SCAN, since our DFT code can't add it with our PAW files that hold 4f electrons in the core."], "caution": "The crystal's structure or ground state is in some doubt; see the notes after the results.", "structure": {"cell": {"a": 9.787, "c": 9.18}, "sites": [["Tm", "18f", 0.0356, 0.2499, 0.6403], ["U", "3a", 0, 0, 0], ["O", "18f", 0.029, 0.2187, 0.3964], ["O", "18f", 0.0331, 0.1976, 0.8851]], "relaxed_in": "r²SCAN", "starting_structure": "a calculated one from the Open Quantum Materials Database"}, "values": {"filled_shells": {"Tm 5d": {"electrons_per_atom": 1.2, "centre_eV": -2.29, "lower_mark_eV": -3.6, "upper_mark_eV": -1.0}, "U 6d": {"electrons_per_atom": 1.7, "centre_eV": -3.51, "lower_mark_eV": -4.0, "upper_mark_eV": -2.0}, "U 5f": {"electrons_per_atom": 2.4, "centre_eV": -1.97, "lower_mark_eV": -3.1, "upper_mark_eV": -0.6}, "O 2p": {"electrons_per_atom": 4.8, "centre_eV": -1.82, "lower_mark_eV": -3.5, "upper_mark_eV": -0.4}}, "shares_within_0.3_eV_of_the_valence_band_top_percent": {"O 2p": 92, "Tm 5d": 3, "U 5f": 2, "the rest": 4}, "shares_within_0.3_eV_of_the_conduction_band_bottom_percent": {"U 5f": 98, "O 2p": 1, "Tm 5d": 1}, "shares_of_the_highest_filled_state_percent": {"O 2p": 94, "Tm 5d": 1, "U 5f": 1, "the rest": 4}, "shares_of_the_lowest_empty_state_percent": {"U 5f": 98, "Tm 5d": 1, "the rest": 1}}, "ground_state": {"method": "r²SCAN", "program": "our DFT code", "energy_above_hull_meV_per_atom": 0, "magnetic_order_without_4f_moments": "none"}, "notes_on_the_results": {"notes": ["The remaining notes are on the crystal's structure and ground state.", "The ground state's band edges weren't searched for again with spin–orbit coupling, so its gap with that may be too wide."]}, "run_times": {"this_property": ["Our DFT code, r²SCAN single point with density of states (19 atoms, 4×4×4 k-mesh, 9×9×9 k-mesh for the density of states): 22 s on 16 vCPUs (AMD EPYC)."]}}